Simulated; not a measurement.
{"formula": "Li3Sc2AlS6", "space_group": "C2/m", "property": "spin–orbit splittings at the band edges", "method": {"name": "r²SCAN with spin–orbit coupling", "program": "dft", "known_error": "In our tests on 11 semiconductors with no atom heavier than tellurium, r²SCAN's split-off energies were typically 5% under the measured ones (in Carrier and Wei, arXiv:cond-mat/0403409), while its gaps are usually too narrow, and its spin splittings have had only one test against measurement (Sakano et al., arXiv:1205.3005)."}, "notes": ["The bands, and so the gap, were made self-consistent with spin–orbit coupling, with no atom moved.", "The crystal has an inversion, which with time reversal keeps every level twofold, so no band's spins are split.", "Coordinates of k are in the reciprocal axes of the conventional cell.", "The remaining notes are on the crystal's structure and ground state.", "The gap in r²SCAN is typically 20 to 30% too narrow, by our tests."], "structure": {"cell": {"a": 6.291, "b": 10.898, "c": 6.407, "beta": 109.07}, "sites": [["Li", "2a", 0, 0, 0], ["Li", "4g", 0, 0.3359, 0], ["Sc", "4h", 0, 0.1669, 0.5], ["Al", "2d", 0, 0.5, 0.5], ["S", "4i", 0.2598, 0, 0.7322], ["S", "8j", 0.2372, 0.3409, 0.7349]], "relaxed_in": "r²SCAN", "starting_structure": "a calculated one from the Alexandria database"}, "values": {"r²SCAN_gap_without_the_coupling_eV": 2.01, "r²SCAN_gap_with_the_coupling_eV": 1.99, "valence_top_at": "Γ", "conduction_bottom_at": "near k = (0.33, 1, −0.42)", "valence_split_off_energy_eV": 0.094, "valence_spin_splitting_meV": 0, "valence_spin_splitting_coefficient_α_eV_Å": 0, "conduction_spin_splitting_meV": 0, "conduction_spin_splitting_coefficient_α_eV_Å": 0}, "ground_state": {"method": "r²SCAN", "program": "dft", "energy_above_hull_meV_per_atom": 44, "magnetic_order": "none"}, "notes_on_the_results": {"notes": ["Without the coupling, the valence edge at Γ has three levels within 146 meV. With it, the second pair of levels there lies 50 meV lower than the first, and the third 188 meV lower. That fits one threefold level which the crystal field has split, with a split-off energy of 94 meV, though the levels' orbitals weren't examined.", "Without the coupling, the conduction edge isn't a threefold level that lies clear of the other bands, so it gets no split-off energy."]}, "run_times": {"this_property": ["r²SCAN+SOC single point with band energies (12 atoms, 45 k-points, with a search for the band edges over many further k-points): 15 s on 16 vCPUs (Intel Xeon)."]}}